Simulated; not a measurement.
{"formula": "CaGa2O4", "space_group": "Ama2", "property": "electric field gradients and quadrupole couplings", "method": {"name": "r²SCAN", "program": "dft", "known_error": "In our tests on 74 crystals, 83 quadrupole couplings of various elements lay typically 10% from the measured ones, and within 25% four times in five, though small ones can be far off."}, "notes": ["The gradients are for atoms at rest. Vzz is the tensor's principal value of largest size. A coupling is the size of eQVzz/h, for the isotope's tabulated quadrupole moment Q (Stone, IAEA, INDC(NDS)-0833, 2021). A site's number counts its element's sites in the structure's order.", "The remaining notes are on the crystal's structure and ground state.", "The gap in r²SCAN is typically 20 to 30% too narrow, by our tests."], "caution": "Some of these results are doubtful; see the notes after them.", "structure": {"cell": {"a": 8.401, "b": 8.631, "c": 5.279}, "sites": [["Ca", "4b", 0.25, 0.0184, 0], ["Ga", "8c", 0.0525, 0.1807, 0.4501], ["O", "4a", 0, 0, 0.2836], ["O", "4b", 0.25, 0.2362, 0.323], ["O", "8c", 0.0662, 0.1675, 0.7941]], "relaxed_in": "r²SCAN", "starting_structure": "a calculated one from the Open Quantum Materials Database"}, "values": {"sites": {"Ca": {"Vzz_1e21_V_per_m2": 2.53, "asymmetry": 0.44, "isotope": "43Ca", "quadrupole_coupling_size_MHz": 2.5, "highest_NQR_line_MHz": 0.525}, "Ga": {"Vzz_1e21_V_per_m2": -3.86, "asymmetry": 0.85, "Vzz_axis": "towards a neighbouring O", "isotope": "69Ga", "quadrupole_coupling_size_MHz": 16.0, "highest_NQR_line_MHz": 8.89}, "O1": {"Vzz_1e21_V_per_m2": 5.58, "asymmetry": 0.6, "isotope": "17O", "quadrupole_coupling_size_MHz": 3.46, "highest_NQR_line_MHz": 0.978}, "O2": {"Vzz_1e21_V_per_m2": 5.2, "asymmetry": 0.38, "isotope": "17O", "quadrupole_coupling_size_MHz": 3.22, "highest_NQR_line_MHz": 0.941}, "O3": {"Vzz_1e21_V_per_m2": -7.65, "asymmetry": 0.96, "isotope": "17O", "quadrupole_coupling_size_MHz": 4.73, "highest_NQR_line_MHz": 1.26}}}, "ground_state": {"method": "r²SCAN", "program": "dft", "energy_above_hull_meV_per_atom": 53, "magnetic_order": "none"}, "notes_on_the_results": {"notes": ["By Löwdin's projections, Ga's p orbital along the axis of Vzz holds 0.44 electrons, and the two across it 0.43 each on average. These counts move charge from anions to cations, so they compare only between sites with like neighbours, and to about 0.03 electron. In our tests an imbalance of under 0.2 electron followed the gradient poorly.", "Where the asymmetry is near 1, Vzz's sign and axis say little.", "The remaining notes are on the crystal's structure and ground state.", "The crystal lies 53 meV per atom above another structure of this formula, a measured one (COD 2002270) in space group Pna2_1."]}, "run_times": {"this_property": ["r²SCAN single point with electric field gradients (14 atoms, 180 k-points): 18 s on 4 vCPUs (AMD EPYC).", "r²SCAN single point (14 atoms, 180 k-points): 25 s on 4 vCPUs (AMD EPYC).", "Together these used 2.9 vCPU-minutes."]}}